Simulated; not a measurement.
{"material": "amorphous SiO₂/largely crystalline HfO₂ with an oxide layer of 50% In and 50% Th", "family": "dipole layers between amorphous silica and largely crystalline hafnia", "design": {"dopant": "Th", "codopant": "In", "share": 50}, "added_cations_1e14_per_cm2": {"In": 3.63, "Th": 3.63}, "method": "Learned potentials made this structure. NEP89 quenched the two films, and PET-MAD relaxed them, and then, with every mass set to 25 u, melted the middle of the stack at 5000 K, held it at 3200 K for 4.5 ps, cooled it to 1400 K in 9 ps and then to 100 K, and relaxed it. r²SCAN at 500 eV (PAW, Γ point, dipole correction) then relaxed it for up to 12 steps, towards 0.12 eV/Å. Atoms tagged 0 stayed where the potentials put them, and those tagged 2 moved as one body. The undoped stacks' and crystalline oxides' values were calculated beforehand in the DFT code, with the same PAW files. A threshold shift is the vacuum step of a blank, which is the same stack with a layer of HfO₂, less this stack's.", "check_against_measurements": "This method missed its check: for six elements, differences between mean shifts were 0.32 V off, where 0.25 was allowed and predicting no change gives 0.44. That supports a large change's direction, and not its size. The other quantities are unchecked. No measured shift was compared for In. No measured shift was compared for Th.", "limits": "There is no silicon channel, gate metal or fixed charge, and the layer was put at the interface by hand. The potentials have no explicit long-range electrostatics. PET-MAD's energies favour large dipoles more than r²SCAN's do, so it probably exaggerates differences between layers. The slab's free faces can set its gap. The melt's height is fixed by an assumed volume for each oxide, which the added thickness mostly repeats.", "note": "This is one small glass. Its step scatters from glass to glass by 0.6 to 1.2 V, depending on the layer, so only the mean of many is a prediction. A state's shares are as the DFT code divides it among the atoms, and another division would give other shares.", "zero_of_the_shifts": "The blank only adds HfO₂ to HfO₂, which should shift nothing, yet its vacuum step lies 0.26 ± 0.05 V from that of the stack with no layer, for an unknown cause. So the zero of these shifts is unsure by about that much, and those from the blank were mostly more negative than the measured ones. This layer's mean shift is negative from the blank and positive from the stack with no layer, so the calculation doesn't show which way it moves a threshold.", "threshold_shift_of_all_cells_V": {"mean": -0.2, "standard_error": 0.065, "cells": 126, "mean_from_the_stack_with_no_layer": 0.063}, "r2SCAN": {"vacuum_step_hafnia_less_silica_eV": -1.69, "slab_gap_eV": 3.254, "highest_filled_state_shares": {"O": 0.94, "Si": 0.0, "Hf": 0.05, "In": 0.0, "Th": 0.0}, "lowest_empty_state_shares": {"O": 0.52, "Si": 0.02, "Hf": 0.06, "In": 0.34, "Th": 0.05}, "threshold_shift_V": 0.325, "largest_force_left_eV_per_angstrom": 0.063, "dopants": {"In": {"effective_coordination_number": 4.84, "oxygen_bond_angstrom": 2.153, "share_of_its_oxygens_on_Si": 0.26, "share_of_its_oxygens_on_Hf": 0.74}, "Th": {"effective_coordination_number": 6.05, "oxygen_bond_angstrom": 2.329, "share_of_its_oxygens_on_Si": 0.55, "share_of_its_oxygens_on_Hf": 0.45}}, "Si_O_Si_bridges": 41, "oxygens_on_one_Si": 14, "O_O_bonds": 0}, "structure_from_the_learned_potentials": {"cell_angstrom": [10.5, 10.5, 29.0], "elements": "O O O O O Si Si O Si Si Si Si O O O O O O Si O O O Si O Si Si O Si Si O O O O O O Si O O O O Si O O O O Si Si Si O O O Si Si Si O O O O O O O Si O O O Si O O Si Si O O Hf O O O Hf Hf O O O O Hf O O Hf O O Hf O Hf O O O Hf O O O O O Hf Hf O O O O O O O Hf O O O O O O O Hf Hf Hf Hf O O O O O Hf O O Hf Hf O O Hf Hf O O Hf Hf O Hf Hf O O O O O In In Th Th O O O Th O O O O In O O In O Th O", "tags": "0001110111010010110000111011001110100011000101001010110000100111100011111221121121211121112222111222211222222112111211222111222222121121121112211111111111111111111111", "positions_angstrom": [[0.65, 7.372, 8.458], [7.923, 1.244, 8.687], [8.606, 9.774, 5.674], [7.744, 7.502, 13.687], [2.971, 10.081, 10.599], [8.338, 6.442, 9.6], [7.054, 9.508, 6.117], [7.694, 5.988, 10.978], [7.979, 2.84, 9.048], [5.314, 4.004, 10.489], [3.577, 5.791, 7.049], [3.477, 10.111, 12.132], [9.646, 9.429, 7.982], [1.666, 3.479, 5.122], [8.977, 7.885, 9.922], [0.365, 2.667, 7.22], [1.213, 3.875, 9.666], [2.651, 9.161, 13.123], [6.63, 6.561, 6.852], [2.725, 1.775, 6.744], [2.504, 6.864, 6.45], [7.392, 6.573, 8.297], [7.836, 9.104, 13.508], [9.272, 9.605, 14.078], [1.758, 1.693, 12.711], [6.426, 0.661, 8.424], [5.917, 0.29, 9.95], [10.242, 4.301, 10.216], [10.016, 9.482, 6.414], [9.395, 3.806, 5.349], [9.202, 3.053, 10.098], [9.562, 5.425, 9.287], [5.025, 9.667, 12.176], [0.58, 0.2, 6.23], [7.498, 9.504, 11.959], [1.262, 1.297, 7.233], [8.175, 3.65, 7.662], [7.003, 2.709, 5.423], [6.539, 3.284, 9.685], [5.186, 5.609, 10.38], [0.353, 3.848, 6.073], [1.536, 0.612, 8.662], [5.041, 6.431, 7.141], [1.087, 1.243, 11.293], [3.737, 4.37, 6.303], [4.998, 5.838, 15.655], [5.783, 1.675, 5.732], [3.136, 2.977, 5.738], [10.476, 4.871, 11.738], [4.432, 2.27, 5.005], [1.003, 1.042, 14.008], [7.929, 3.869, 6.076], [2.679, 4.58, 9.839], [1.504, 0.124, 10.182], [6.676, 9.743, 7.69], [6.801, 7.912, 5.947], [5.627, 1.62, 7.367], [6.175, 0.134, 5.29], [5.284, 8.791, 17.145], [0.434, 5.36, 6.69], [0.163, 8.031, 5.997], [10.226, 8.512, 9.166], [0.496, 9.374, 10.288], [5.568, 3.885, 12.116], [3.305, 1.169, 12.677], [0.928, 6.899, 6.903], [2.892, 5.455, 8.48], [7.207, 5.324, 5.965], [6.292, 0.05, 11.532], [1.43, 4.935, 12.516], [2.531, 5.294, 11.343], [4.949, 6.939, 14.384], [10.073, 8.084, 17.736], [1.475, 0.121, 21.982], [10.219, 8.226, 23.992], [10.229, 6.654, 20.32], [1.335, 5.399, 16.083], [3.222, 1.538, 22.466], [9.954, 4.682, 15.37], [8.613, 6.639, 18.227], [6.723, 0.168, 23.937], [6.735, 9.816, 14.56], [10.22, 6.786, 22.469], [1.828, 3.606, 15.665], [3.853, 3.44, 9.981], [8.676, 5.361, 19.857], [4.97, 7.901, 22.178], [3.02, 9.394, 19.139], [10.214, 2.736, 18.648], [6.463, 6.306, 16.41], [4.971, 9.374, 23.567], [8.482, 5.372, 21.983], [3.221, 0.168, 23.938], [8.468, 7.898, 22.181], [0.107, 2.838, 14.918], [3.228, 1.185, 20.424], [6.83, 1.311, 20.285], [6.717, 8.227, 23.995], [4.971, 2.652, 22.175], [6.723, 5.417, 23.938], [4.972, 4.124, 23.566], [1.377, 5.507, 19.731], [8.743, 2.094, 14.364], [10.224, 5.417, 23.942], [3.222, 5.419, 23.94], [3.222, 8.228, 23.993], [8.482, 0.121, 21.983], [1.474, 5.371, 21.983], [10.224, 0.166, 23.94], [6.716, 2.362, 18.373], [10.121, 2.108, 16.658], [8.472, 2.649, 22.18], [8.29, 3.716, 18.708], [6.78, 6.237, 20.188], [6.769, 9.159, 19.649], [1.471, 7.899, 22.182], [3.01, 4.238, 19.637], [3.37, 7.956, 17.736], [3.22, 6.788, 22.467], [6.719, 6.788, 22.469], [1.472, 9.374, 23.568], [4.875, 6.904, 18.618], [1.518, 1.643, 18.54], [2.948, 8.854, 15.9], [4.976, 0.125, 21.982], [10.223, 2.977, 23.99], [8.472, 9.372, 23.568], [6.72, 2.978, 23.991], [1.474, 2.649, 22.178], [1.474, 4.123, 23.567], [8.442, 10.387, 19.901], [3.224, 2.977, 23.992], [10.26, 9.384, 19.386], [6.748, 7.65, 18.162], [6.721, 1.539, 22.467], [3.096, 6.591, 20.388], [10.172, 1.297, 20.322], [8.475, 4.123, 23.567], [4.756, 5.403, 19.904], [5.43, 3.84, 18.824], [1.464, 0.121, 19.846], [10.223, 1.536, 22.466], [4.973, 5.374, 21.981], [10.361, 4.098, 20.181], [8.502, 1.114, 18.345], [8.197, 8.955, 17.336], [1.478, 7.079, 18.023], [4.954, 10.347, 19.845], [4.935, 8.904, 15.104], [0.991, 9.029, 14.622], [6.097, 6.142, 12.38], [4.962, 1.202, 18.25], [7.438, 4.867, 13.795], [1.509, 5.834, 13.845], [6.546, 2.842, 14.059], [6.481, 1.389, 12.357], [0.762, 4.564, 17.932], [10.321, 7.179, 15.839], [3.552, 6.114, 16.449], [8.433, 6.095, 15.176], [6.86, 2.018, 16.395], [0.176, 9.697, 16.579], [3.457, 2.498, 18.742], [5.102, 4.344, 15.111], [8.555, 0.448, 16.061], [1.537, 3.296, 12.964]]}, "structure_after_r2SCAN": {"cell_angstrom": [10.5, 10.5, 29.0], "elements": "O O O O O Si Si O Si Si Si Si O O O O O O Si O O O Si O Si Si O Si Si O O O O O O Si O O O O Si O O O O Si Si Si O O O Si Si Si O O O O O O O Si O O O Si O O Si Si O O Hf O O O Hf Hf O O O O Hf O O Hf O O Hf O Hf O O O Hf O O O O O Hf Hf O O O O O O O Hf O O O O O O O Hf Hf Hf Hf O O O O O Hf O O Hf Hf O O Hf Hf O O Hf Hf O Hf Hf O O O O O In In Th Th O O O Th O O O O In O O In O Th O", "tags": "0001110111010010110000111011001110100011000101001010110000100111100011111221121121211121112222111222211222222112111211222111222222121121121112211111111111111111111111", "positions_angstrom": [[0.65, 7.372, 8.458], [7.923, 1.244, 8.687], [8.606, 9.774, 5.674], [7.647, 7.435, 13.498], [2.852, 9.981, 10.647], [8.345, 6.383, 9.578], [7.054, 9.508, 6.117], [7.682, 5.847, 10.912], [7.968, 2.834, 9.034], [5.258, 3.972, 10.346], [3.577, 5.791, 7.049], [3.485, 10.128, 12.113], [9.646, 9.429, 7.982], [1.666, 3.479, 5.122], [8.976, 7.823, 9.935], [0.365, 2.667, 7.22], [1.194, 3.845, 9.627], [2.887, 9.212, 13.299], [6.63, 6.561, 6.852], [2.725, 1.775, 6.744], [2.504, 6.864, 6.45], [7.392, 6.573, 8.297], [7.676, 9.033, 13.339], [9.098, 9.592, 13.887], [1.738, 1.706, 12.645], [6.426, 0.661, 8.424], [5.81, 0.281, 9.869], [10.228, 4.285, 10.168], [10.016, 9.482, 6.414], [9.395, 3.806, 5.349], [9.171, 3.054, 10.1], [9.586, 5.408, 9.217], [5.0, 9.623, 12.027], [0.58, 0.2, 6.23], [7.436, 9.447, 11.774], [1.262, 1.297, 7.233], [8.175, 3.65, 7.662], [7.003, 2.709, 5.423], [6.503, 3.227, 9.625], [5.144, 5.567, 10.162], [0.353, 3.848, 6.073], [1.536, 0.612, 8.662], [5.041, 6.431, 7.141], [1.066, 1.284, 11.227], [3.737, 4.37, 6.303], [4.699, 5.756, 15.421], [5.783, 1.675, 5.732], [3.136, 2.977, 5.738], [10.46, 4.871, 11.681], [4.432, 2.27, 5.005], [0.937, 1.006, 13.877], [7.929, 3.869, 6.076], [2.657, 4.544, 9.796], [1.442, 0.114, 10.167], [6.676, 9.743, 7.69], [6.801, 7.912, 5.947], [5.627, 1.62, 7.367], [6.175, 0.134, 5.29], [4.941, 8.729, 16.804], [0.434, 5.36, 6.69], [0.163, 8.031, 5.997], [10.194, 8.49, 9.161], [0.41, 9.389, 10.296], [5.433, 3.909, 11.974], [3.294, 1.196, 12.602], [0.928, 6.899, 6.903], [2.892, 5.455, 8.48], [7.207, 5.324, 5.965], [6.248, 0.018, 11.409], [1.409, 4.926, 12.448], [2.529, 5.269, 11.294], [4.673, 6.835, 14.135], [9.776, 7.985, 17.587], [1.08, 0.088, 21.561], [9.824, 8.194, 23.571], [9.826, 6.662, 19.831], [1.123, 5.352, 15.881], [2.827, 1.505, 22.045], [9.826, 4.646, 14.97], [8.244, 6.56, 17.724], [6.328, 0.135, 23.516], [6.545, 9.663, 14.382], [9.825, 6.753, 22.048], [1.622, 3.506, 15.658], [3.802, 3.374, 9.883], [8.289, 5.32, 19.425], [4.575, 7.868, 21.758], [2.633, 9.368, 18.837], [9.774, 2.689, 18.353], [6.119, 6.256, 16.193], [4.576, 9.341, 23.146], [8.087, 5.34, 21.562], [2.826, 0.136, 23.517], [8.073, 7.866, 21.76], [-0.098, 2.77, 14.704], [2.846, 1.245, 19.983], [6.407, 1.274, 19.861], [6.322, 8.194, 23.574], [4.576, 2.619, 21.754], [6.328, 5.384, 23.517], [4.576, 4.091, 23.145], [0.985, 5.41, 19.377], [8.568, 2.042, 14.14], [9.829, 5.385, 23.521], [2.826, 5.386, 23.519], [2.827, 8.196, 23.572], [8.087, 0.088, 21.562], [1.078, 5.338, 21.562], [9.828, 0.134, 23.519], [6.311, 2.328, 18.01], [9.797, 2.048, 16.386], [8.076, 2.617, 21.759], [7.875, 3.702, 18.306], [6.44, 6.204, 19.79], [6.284, 9.126, 19.379], [1.076, 7.866, 21.761], [2.628, 4.205, 19.111], [3.009, 7.863, 17.546], [2.825, 6.756, 22.046], [6.324, 6.755, 22.048], [1.076, 9.341, 23.147], [4.56, 6.898, 18.359], [1.086, 1.621, 18.151], [2.514, 8.709, 15.79], [4.581, 0.092, 21.561], [9.828, 2.944, 23.569], [8.077, 9.34, 23.147], [6.324, 2.945, 23.57], [1.079, 2.616, 21.757], [1.079, 4.09, 23.146], [8.036, 10.267, 19.443], [2.828, 2.944, 23.571], [9.958, 9.34, 19.15], [6.38, 7.632, 17.849], [6.325, 1.507, 22.046], [2.702, 6.536, 19.971], [9.788, 1.267, 19.948], [8.08, 4.09, 23.146], [4.371, 5.323, 19.507], [5.069, 3.823, 18.412], [1.091, 0.132, 19.468], [9.828, 1.503, 22.045], [4.577, 5.341, 21.56], [9.924, 4.054, 19.892], [8.142, 1.146, 18.028], [7.932, 9.065, 17.443], [1.153, 6.942, 17.726], [4.541, 10.384, 19.43], [4.529, 8.832, 14.778], [0.751, 8.946, 14.49], [5.982, 6.178, 12.183], [4.547, 1.194, 17.78], [7.188, 4.892, 13.702], [1.468, 5.853, 13.755], [6.34, 2.859, 13.87], [6.412, 1.356, 12.213], [0.235, 4.546, 17.64], [10.045, 7.141, 15.626], [3.262, 6.033, 16.228], [8.236, 6.038, 15.062], [6.556, 1.915, 16.049], [-0.157, 9.609, 16.382], [2.987, 2.484, 18.1], [4.802, 4.24, 14.944], [8.282, 0.396, 15.812], [1.534, 3.3, 12.904]]}, "run_times": ["melt and quench of 2 cells with the learned potential PET-MAD, 64 runs (166 atoms): 2,127 to 7,478 s each on 4 vCPUs (AMD EPYC, Intel Xeon).", "r²SCAN relaxation, 128 runs (166 atoms): 109 to 1,569 s each on 16 vCPUs (AMD EPYC, Intel Xeon).", "HSE06 single point, 4 runs (166 atoms): 486 to 1,029 s each on 16 vCPUs (AMD EPYC, Intel Xeon)."]}